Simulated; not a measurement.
{"formula": "Rb4CdF6", "space_group": "R-3c", "property": "band gap", "method": {"name": "HSE06, without phonons or spin–orbit coupling, but for the values that name the coupling", "program": "dft"}, "notes": ["Coordinates of k are in the reciprocal axes of the conventional cell."], "structure": {"cell": {"a": 10.659, "c": 13.401}, "sites": [["Rb", "6a", 0, 0, 0.25], ["Rb", "18e", 0.3647, 0, 0.25], ["Cd", "6b", 0, 0, 0], ["F", "36f", 0.0236, 0.1819, 0.4025]], "relaxed_in": "r²SCAN", "starting_structure": "a calculated one from the Alexandria database"}, "values": {"band_gap_eV": 6.69, "gap_type": "indirect", "valence_top_at": "zone-boundary point k = (0, 0.5, 1)", "conduction_bottom_at": "Γ", "least_direct_gap_eV": 6.75, "least_direct_gap_at": "Γ", "band_gap_with_spin_orbit_eV": 6.69}, "ground_state": {"method": "r²SCAN", "program": "dft", "energy_above_hull_meV_per_atom": 1, "band_gap_eV": 5.43, "magnetic_order": "none"}, "notes_on_the_results": {"notes": ["Spin–orbit coupling doesn't change the gap in r²SCAN on this structure, and so is taken not to change HSE06's."], "on_the_method": {"known_error": "In our tests on 19 halides to which it gave over 6 eV, HSE06 was 2 eV narrower than the measured gap on average."}}, "run_times": {"this_property": ["HSE06 single point with band energies (22 atoms, 3×3×3 k-mesh, bands at 3 k-points): 20 s on 16 vCPUs (AMD EPYC).", "r²SCAN+SOC single point with band energies (22 atoms, 3×3×3 k-mesh, with a search for the band edges over many further k-points): 9 s on 16 vCPUs (AMD EPYC).", "Together these used 7.7 vCPU-minutes.", "Of these, the runs added for a study of the band edges with spin–orbit coupling (methods run: r²SCAN+SOC) used 2.4 vCPU-minutes.", "A calculation may also rest on runs that weren't added for it."]}}